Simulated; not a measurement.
{"formula": "ZnTa2O6", "space_group": "P4_2/mnm", "property": "band gap", "method": {"name": "HSE06, without phonons or spin–orbit coupling, but for the values that name the coupling", "program": "dft", "known_error": "In our tests on 35 oxides of early transition metals to which it gave over 4 eV, HSE06's gap was always wider than the measured one, mostly an edge of absorption, by 1.0 eV on average."}, "notes": ["The change that spin–orbit coupling makes to the gap is from HSE06 made self-consistent with it."], "values": {"band_gap_eV": 4.51, "gap_type": "direct", "valence_top_at": "Γ", "conduction_bottom_at": "Γ", "least_direct_gap_eV": 4.51, "band_gap_with_spin_orbit_eV": 4.52, "least_direct_gap_with_spin_orbit_eV": 4.52}, "measured": ["Measured on ZnTa2O6 (Pbcn): band gap 4.36 eV."], "structure": {"cell": {"a": 4.739, "c": 9.189}, "sites": [["Zn", "2a", 0, 0, 0], ["Ta", "4e", 0, 0, 0.332], ["O", "4f", 0.3109, 0.3109, 0], ["O", "8j", 0.2957, 0.2957, 0.323]], "relaxed_in": "r²SCAN", "starting_structure": "a calculated one from the Materials Cloud three-dimensional crystals database, as copied in the data set Massive Atomic Diversity"}, "ground_state": {"method": "r²SCAN", "program": "dft", "energy_above_hull_meV_per_atom": 7, "band_gap_eV": 3.45, "band_gap_with_spin_orbit_eV": 3.43, "magnetic_order": "none"}, "notes_on_the_results": {"notes": ["The remaining notes are on the crystal's structure and ground state.", "The crystal lies 7 meV per atom above another structure of this formula, a measured one (COD 2002311) in space group Pbcn."]}, "run_times": {"this_property": ["HSE06 single point with band energies (18 atoms, 32 k-points, bands at 1 k-point): 26 s on 16 vCPUs (AMD EPYC).", "HSE06 single point (18 atoms, 18 k-points): 10 s on 16 vCPUs (AMD EPYC).", "HSE06+SOC single point (18 atoms, 18 k-points): 64 s on 16 vCPUs (AMD EPYC).", "Together these used 27 vCPU-minutes."]}}